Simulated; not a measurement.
{"formula": "CsRbPd2O4", "space_group": "Amm2", "property": "band gap", "method": {"name": "HSE06, without phonons or spin–orbit coupling", "program": "dft", "known_error": "In our one test on a magnet of a 4d or 5d metal HSE06's gap was about 2 eV wider than the measured one, and in 44 magnetic insulators of 3d metals it missed by 0.7 eV on average."}, "notes": ["The least direct gap is taken within one spin.", "HSE06's band edges were sought on its k-mesh, at points where the ground state's bands lie at or near their edges, and where its own levels pointed to a narrower gap. So a place that symmetry doesn't fix is usually taken from those bands, and is only rough.", "Coordinates of k are in the reciprocal axes of the conventional cell.", "The remaining notes are on the crystal's structure and ground state.", "Without a U, r²SCAN can turn an insulating oxide or halide with moments into a metal.", "r²SCAN can give a metal moments that are too large, or that the real one lacks, and can choose the wrong order."], "caution": "Some of these results are doubtful; see the notes after them.", "structure": {"cell": {"a": 5.9, "b": 5.008, "c": 12.34}, "sites": [["Cs", "2a", 0, 0, 0], ["Rb", "2b", 0.5, 0, 0.3839], ["Pd", "2a", 0, 0, 0.6936], ["Pd", "2b", 0.5, 0, 0.689], ["O", "4c", 0.2472, 0, 0.5859], ["O", "4c", 0.2563, 0, 0.7965]], "relaxed_in": "r²SCAN", "starting_structure": "a calculated one from the Open Quantum Materials Database"}, "values": {"band_gap_eV": 0.33, "gap_type": "indirect, but nearly direct", "valence_top_at": "near k = (0.47, 0.04, 0.94)", "conduction_bottom_at": "zone-boundary point k = (0.5, 0, 0)", "least_direct_gap_eV": 0.36, "least_direct_gap_at": "near k = (0.48, 0, 0.05)", "sizes_of_the_largest_moments_within_atomic_spheres_μB": {"Pd": 0.4, "O": 0.39}}, "ground_state": {"method": "r²SCAN", "program": "dft", "energy_above_hull_meV_per_atom": 51, "band_gap_eV": 0.0, "magnetic_order": "ferromagnetic", "kind_of_order_is_decided_in_this_method": false}, "notes_on_the_results": {"notes": ["Both edges belong to the minority spin.", "HSE06 can hold up moments and open a false gap in a compound of a 4d or 5d metal that is really a metal, as many ruthenates and molybdates are.", "The remaining notes are on the crystal's structure and ground state.", "The magnetic order is undecided, since the lowest states are too close to rank with confidence."]}, "run_times": {"this_property": ["HSE06 single point with band energies, 4 runs (8 atoms, 135 k-points, spin-polarised): from 88 s (bands at 8 k-points) to 2.4 min (bands at 20 k-points) on 16 vCPUs (Intel Xeon), summing to 7.9 min.", "PBEsol+U single point, 2 runs (8 atoms, 3×3×3 k-mesh, spin-polarised): 8 to 12 s each on 4 vCPUs (Intel Xeon).", "PBEsol+U search for the lowest filling of the orbitals (8 atoms, 3×3×3 k-mesh, spin-polarised, light settings): 19 s on 4 vCPUs (Intel Xeon).", "Together these used 2.1 vCPU-hours."]}}